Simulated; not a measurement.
{"series": "Cr adatoms on faces of Al", "what_changes": "the face", "about": "These values are gathered from the members' own records, and the series may have further members that aren't given here. A pair of members is compared in the methods that have both. The methods disagree on it if two put it in opposite orders, each by more than any stated margin, and it's otherwise too close to tell if one is within that margin. Signs are counted likewise. A percentage is null where the mean size is within the margin. Agreement between methods doesn't show that they're right.", "quantities": [{"quantity": "barrier for hopping, in the easiest direction, in eV", "methods_and_checks": ["Plane-wave PAW in the DFT code. Sites and paths were searched on a learned potential that was corrected to each member's first method, and were converged in every semilocal one, while any hybrid's values are single points. A barrier for hopping is the highest saddle on the lowest route that was found from the adatom's lowest site to a copy of it, less that site's energy. On flat faces, mostly of metals, r²SCAN+rVV10's barriers have a median error of 26% against 87 measurements, which misses our mark of 20%."], "members": [{"member": "Al(100)", "r²SCAN+rVV10": 0.672, "PBEsol": 0.767, "RPBE": 0.661}, {"member": "Al(110)", "note": "Its own record lists a doubt, and the adatom is only metastable on the surface. A rearranged structure has an adsorption energy of -3.58 eV in r²SCAN+rVV10.", "r²SCAN+rVV10": 0.498, "PBEsol": 0.454, "RPBE": 0.465}, {"member": "Al(111)", "r²SCAN+rVV10": 0.028, "PBEsol": 0.021, "RPBE": 0.016}], "agreement": {"margin": 0.02, "all methods": {"on_each_member's_sign": {"agree": 2, "disagree": 0, "too_close_to_tell": 1}, "on_each_pair's_order": {"agree": 3, "disagree": 0}}, "PBEsol against r²SCAN+rVV10": {"on_each_member's_sign": {"agree": 3, "disagree": 0}, "on_each_pair's_order": {"agree": 3, "disagree": 0}, "mean_difference": 0.0147, "mean_absolute_difference_as_percent_of_the_mean_size": 12.2, "mean_absolute_difference_in_changes_between_members_as_percent_of_their_mean_size": 21.6}, "RPBE against r²SCAN+rVV10": {"on_each_member's_sign": {"agree": 2, "disagree": 0, "too_close_to_tell": 1}, "on_each_pair's_order": {"agree": 3, "disagree": 0}, "mean_difference": -0.0187, "mean_absolute_difference_as_percent_of_the_mean_size": 4.7, "mean_absolute_difference_in_changes_between_members_as_percent_of_their_mean_size": 3.4}}}, {"quantity": "barrier for exchange with a surface atom, in eV", "methods_and_checks": ["Plane-wave PAW in the DFT code. Sites and paths were searched on a learned potential that was corrected to each member's first method, and were converged in every semilocal one, while any hybrid's values are single points. In an exchange the adatom takes a surface atom's place, and that atom becomes the adatom. On flat faces, mostly of metals, r²SCAN+rVV10's barriers have a median error of 26% against 87 measurements, which misses our mark of 20%."], "members": [{"member": "Al(100)", "r²SCAN+rVV10": 0.435, "PBEsol": 0.139, "RPBE": 0.198}, {"member": "Al(110)", "note": "Its own record lists a doubt, and the adatom is only metastable on the surface. A rearranged structure has an adsorption energy of -3.58 eV in r²SCAN+rVV10.", "r²SCAN+rVV10": 0.306, "PBEsol": 0.242, "RPBE": 0.268}], "agreement": {"margin": 0.02, "all methods": {"on_each_member's_sign": {"agree": 2, "disagree": 0}, "on_each_pair's_order": {"agree": 0, "disagree": 1}}, "PBEsol against r²SCAN+rVV10": {"on_each_member's_sign": {"agree": 2, "disagree": 0}, "on_each_pair's_order": {"agree": 0, "disagree": 1}, "mean_difference": -0.18, "mean_absolute_difference_as_percent_of_the_mean_size": 48.6, "mean_absolute_difference_in_changes_between_members_as_percent_of_their_mean_size": 179.8}, "RPBE against r²SCAN+rVV10": {"on_each_member's_sign": {"agree": 2, "disagree": 0}, "on_each_pair's_order": {"agree": 0, "disagree": 1}, "mean_difference": -0.137, "mean_absolute_difference_as_percent_of_the_mean_size": 37.1, "mean_absolute_difference_in_changes_between_members_as_percent_of_their_mean_size": 154.3}}}, {"quantity": "adsorption energy, in eV", "methods_and_checks": ["Plane-wave PAW in the DFT code. Sites and paths were searched on a learned potential that was corrected to each member's first method, and were converged in every semilocal one, while any hybrid's values are single points. An adsorption energy is from the clean slab and the free atom, and is negative where the atom binds. Against 26 measured adsorption energies of metal atoms, nearly all on metals, r²SCAN+rVV10's median error is 26% (0.53 eV; always guessing the measured median gives 15%), and it binds too strongly in 21. That misses our mark of 10%."], "members": [{"member": "Al(100)", "r²SCAN+rVV10": -2.539, "PBEsol": -2.865, "RPBE": -2.325}, {"member": "Al(110)", "note": "Its own record lists a doubt, and the adatom is only metastable on the surface. A rearranged structure has an adsorption energy of -3.58 eV in r²SCAN+rVV10.", "r²SCAN+rVV10": -2.908, "PBEsol": -3.306, "RPBE": -2.658}, {"member": "Al(111)", "r²SCAN+rVV10": -2.025, "PBEsol": -2.277, "RPBE": -1.78}], "agreement": {"margin": 0.02, "all methods": {"on_each_member's_sign": {"agree": 3, "disagree": 0}, "on_each_pair's_order": {"agree": 3, "disagree": 0}}, "PBEsol against r²SCAN+rVV10": {"on_each_member's_sign": {"agree": 3, "disagree": 0}, "on_each_pair's_order": {"agree": 3, "disagree": 0}, "mean_difference": -0.325, "mean_absolute_difference_as_percent_of_the_mean_size": 13.1, "mean_absolute_difference_in_changes_between_members_as_percent_of_their_mean_size": 16.5}, "RPBE against r²SCAN+rVV10": {"on_each_member's_sign": {"agree": 3, "disagree": 0}, "on_each_pair's_order": {"agree": 3, "disagree": 0}, "mean_difference": 0.236, "mean_absolute_difference_as_percent_of_the_mean_size": 9.5, "mean_absolute_difference_in_changes_between_members_as_percent_of_their_mean_size": 4.1}}}]}